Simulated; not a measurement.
{"formula": "CaAuSb", "space_group": "P6_3mc", "property": "Seebeck coefficient against doping and temperature", "of": {"carriers": "electrons"}, "method": {"name": "Boltzmann equation at a constant relaxation time, on HSE06's bands with spin–orbit coupling, as our own script fitted them to its levels and r²SCAN's", "program": "The DFT code and BoltzTraP2 26.3.1", "known_error": "In our tests on five undoped semimetals at 300 K, it had the wrong sign in two, and missed the measured coefficients by 8 to 79 μV/K, while it gave another, Fe₂VAl, a false gap of about 1 eV. In later tests with the DFT code on ScAs and WSi₂, whose bands overlap by over 1 eV, it had the right signs, and missed their small coefficients by up to 7 μV/K. Our only test on a doped crystal whose bands overlap by over 0.1 eV in r²SCAN was Cu₃SbSe₄, which is really a semiconductor, and there it missed measured coefficients by up to 370 μV/K."}, "notes": ["BoltzTraP2 interpolated the bands from 186 k-points that symmetry leaves distinct, and misses further points near the edges by about 19 meV.", "Each mass is that of one parabolic band with as many electrons and the same conductivity or Seebeck coefficient. Those are of the electrons alone, and count the undoped crystal's own among them.", "The values without an axis are for grains of all orientations side by side.", "While one sign of carrier conducts, the coefficient depends on how the relaxation time changes with energy, and not on its length. The second set of values has scattering in proportion to the density of states, which in doped crystals missed measurements by more, nearly always falling short, and sometimes had the wrong sign. Among undoped semimetals it had the measured sign in CoSi, NbP, NbAs, TaAs and ScAs, but on r²SCAN's bands not in Fe₂VAl.", "Doping only moves the Fermi level in the static crystal's bands, which is crude at 10²¹ per cm³. Phonon drag and polarons are left out, and whether the crystal can be so doped or so heated isn't calculated."], "caution": "Some of these results are doubtful; see the notes after them.", "values": {"seebeck_coefficient_microvolt_per_K": null}, "structure": {"cell": {"a": 4.652, "c": 8.045}, "sites": [["Ca", "2a", 0, 0, 0], ["Au", "2b", "1/3", "2/3", 0.2132], ["Sb", "2b", "1/3", "2/3", 0.7688]], "relaxed_in": "r²SCAN", "starting_structure": "a calculated one from the Materials Cloud three-dimensional crystals database, as copied in the data set Massive Atomic Diversity"}, "ground_state": {"method": "r²SCAN", "program": "dft", "energy_above_hull_meV_per_atom": 0, "magnetic_order": "none"}, "notes_on_the_results": {"notes": ["The fit to HSE06's levels misses by more than our check allows. The interpolation misses further points near the edges by about 19 meV, which is more than our check allows. So the figures are only a guide, and aren't counted as this crystal's values.", "The bands are r²SCAN's, corrected by a fit to HSE06's own levels at 76 k-points. Near the edges the fit misses a point that is left out of it by about 58 meV, on average.", "The bands have an overlap of 0.06 eV, against an overlap of 0.16 eV in r²SCAN with spin–orbit coupling. A narrow gap or an overlap can change much with the method, and these results with it. HSE06 was made self-consistent on a thin k-mesh, which can widen a narrow gap by about 0.05 eV.", "Within 0.3 eV of their bottom, the conduction bands have minima at a point near k = (0, 0, 0.31) (2 valleys) and at a point near k = (0.42, 0, 0.23) (6 valleys, in one spin–orbit branch, 0.29 eV higher). Here k is in the reciprocal axes of the conventional cell. Near the valence band's top the fit misses one of HSE06's own levels by 171 meV. Near the conduction band's bottom the fit misses one of HSE06's own levels by 81 meV, so a valley there may be only the fit's, and the electrons' masses and coefficients may be well off. Valleys with a barrier of under 15 meV between them count as one. Where the coupling parts the spins, a valley that is named for a point may lie beside it.", "If the real crystal has a gap, even HSE06 may leave it too narrow or closed, since the structure was relaxed without one, which can move the bonds that set it.", "The undoped crystal's own electrons and holes change the coefficient by 10 μV/K or more up to 10¹⁹ per cm³ at 300 K, up to 10²⁰ at 600 K and up to 10²⁰ at 900 K, and the second set's often at heavier doping and lower temperature too. Those values, of which some even have their sign reversed, hang on the overlap, and on giving electrons and holes the same relaxation time.", "The undoped values hang on the overlap, and the coefficient above all on the assumption that electrons and holes have the same relaxation time. At 600 and 900 K the two sets disagree even in its sign, so the bands alone don't settle it.", "The highest power factor is sought among the dopings of 10¹⁷ to 10²¹ per cm³ that give the coefficient the carriers' own sign, and leave the Fermi level within 0.5 eV of the overlap. At 900 K it is still rising at one of those limits. At 300 and 600 K its coefficient is under 100 μV/K in size, so the carriers' own conduction of heat would leave a poor thermoelectric."]}, "run_times": {"this_property": ["r²SCAN+SOC single point with band energies, 5 runs (6 atoms, 405 k-points): from 14 s (bands at 8 k-points) to 29 s (bands at 132 k-points) on 16 vCPUs (AMD EPYC), summing to 98 s.", "Gaussian-process model of a hybrid's correction to the bands, 5 runs: 1 to 2 s each on 4 vCPUs (AMD EPYC), summing to 7 s.", "HSE06+SOC single point with band energies, 4 runs (6 atoms, 32 k-points, light settings): from 2.2 min (bands at 16 k-points) to 3.3 min (bands at 20 k-points) on 16 vCPUs (AMD EPYC), summing to 11 min.", "BoltzTraP2, band interpolation and Boltzmann transport (6 atoms, 14 bands, 186 irreducible k-points): 15 s on 4 vCPUs (AMD EPYC).", "BoltzTraP2, band interpolation and search for valleys (6 atoms, 14 bands, 186 irreducible k-points): 12 s on 4 vCPUs (AMD EPYC).", "Together these used 3.4 vCPU-hours."]}}